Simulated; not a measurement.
{"formula": "BaAuPuTe3", "space_group": "Cmcm", "property": "relaxed structure and formation energy", "method": {"name": "r²SCAN+rVV10", "program": "dft", "known_error": "On compounds of Pa to Cm in our tests, with or without rVV10, it missed over 50 measured formation enthalpies by 0.07 to 0.08 eV per atom and 147 volumes by 2.2% on average."}, "notes": ["A learned potential took the relaxation's first steps, and DFT finished it. No distortion of lower symmetry was looked for, except any that an order of spins or orbitals brings, so the crystal may be unstable against one.", "The values with spin–orbit coupling rest on a further run, with no atom moved and the spins started along c. All the others leave it out. With Pa to Cm we haven't tested the coupling's effect on the formation energy against measurement, and it can differ much between functionals and between programs.", "The hull is built from a list of measured and predicted phases of these elements, in the same method. Most of those were relaxed by a learned potential and then loosely by DFT, which in a few left the potential's cell as it was.", "In our tests the cohesive energies of 22 transition metals missed by 0.4 eV per atom on average, and a compound carries its elements' errors in proportion.", "In our tests the cohesive energies of Th to Cm missed by up to 1 eV per atom.", "The density takes Pu's mass number as 244.", "A label such as Te1 counts that element's sites, in the structure's order.", "The formation energy is relative to bcc Ba, fcc Au, distorted δ-Pu (not its usual form, antiferromagnetic in r²SCAN+rVV10, unlike the real metal) and trigonal Te.", "Our list of phases has no other structure of this formula, so none was compared.", "A partly filled 5f shell has several states in r²SCAN, and a calculation can end in one that is up to 0.1 eV per atom above the lowest, with another gap and another ranking of the magnetic orders.", "The moments on plutonium are the spins alone, without the orbital moment, which opposes the spin and is usually as large or larger. The real moments on plutonium, and their order, may be quite different, or they may vanish. With five 5f electrons plutonium's real moment is about 1 μB at most, and with six it is zero, so a larger spin here doesn't mean a larger real moment.", "Plutonium has no stable isotope, so this crystal is radioactive.", "Without spin–orbit coupling, a narrow gap in r²SCAN+rVV10 of a compound of Sb, Te, Hg or Tl can be too wide as well as too narrow.", "r²SCAN+rVV10 can choose the wrong magnetic order, or give one to a crystal that really has none."], "caution": "Some of these results are doubtful; see the notes after them.", "values": {"formation_energy_eV_per_atom": -1.348, "energy_above_hull_meV_per_atom": 0, "cohesive_energy_eV_per_atom": 4.22, "band_gap_eV": 0.22, "gap_is_direct": false, "least_direct_gap_eV": 0.41, "density_g_per_cm3": 8.23, "volume_Å3_per_atom": 32.31, "magnetic_order": "ferromagnetic", "kind_of_order_is_decided_in_this_method": false, "net_moment_μB_per_formula_unit": 5.0, "formation_energy_with_spin_orbit_eV_per_atom": -1.322, "band_gap_with_spin_orbit_eV": 0.24, "dimensions_of_bonding": 3, "is_polar": false, "nearest_neighbours_Å": {"Au–Te": 2.76, "Pu–Te": 3.11, "Ba–Te": 3.48}, "neighbours": {"Ba": "8 Te (2 at 3.48, 4 at 3.53 and 2 at 3.90 Å) and 2 Au at 3.86 Å", "Au": "4 Te (2 at 2.76 and 2 at 2.83 Å) and 4 Pu at 3.68 Å [AuTe₄ tetrahedron, angles 105 to 111°]", "Pu": "6 Te (2 at 3.11 and 4 at 3.16 Å) and 4 Au at 3.68 Å [PuTe₆ octahedron, angles 85 to 95°]", "Te1": "2 Au at 2.83 Å, 2 Pu at 3.11 Å and 2 Ba at 3.48 Å", "Te2": "1 Au at 2.76 Å, 2 Pu at 3.16 Å and 3 Ba (2 at 3.53 and 1 at 3.90 Å)"}, "lowest_mixture_of_other_formulas": [{"formula": "PuTe2", "space_group": "P4/nmm", "share_of_atoms": 0.5, "formation_energy_eV_per_atom": -1.239, "structure_is_from": "the Materials Project"}, {"formula": "BaTe", "space_group": "Fm-3m", "share_of_atoms": 0.333, "formation_energy_eV_per_atom": -2.114, "structure_is_from": "the Materials Project"}, {"formula": "Au", "share_of_atoms": 0.167}], "energy_above_that_mixture_meV_per_atom": -24}, "structure": {"cell": {"a": 4.484, "b": 15.072, "c": 11.474}, "sites": [["Ba", "4c", 0, 0.2437, 0.25], ["Au", "4c", 0, 0.535, 0.25], ["Pu", "4a", 0, 0, 0], ["Te", "4c", 0, 0.9202, 0.25], ["Te", "8f", 0, 0.3584, 0.5545]], "relaxed_in": "r²SCAN+rVV10", "before_relaxation": {"source": "a calculated one from the Alexandria database", "space_group": "Cmcm", "cell": {"a": 4.535, "b": 15.168, "c": 11.521}, "sites": [["Ba", "4c", 0, 0.2428, 0.25], ["Au", "4c", 0, 0.5334, 0.25], ["Pu", "4a", 0, 0, 0], ["Te", "4c", 0, 0.9209, 0.25], ["Te", "8f", 0, 0.3602, 0.553]]}}, "notes_on_the_results": {"notes": ["Through its 8 Te, Ba shares faces with 2 Ba, edges with 4 Ba, 3 Au and 6 Pu, and corners with 4 Au and 4 Pu. Through its 4 Te, Au shares edges with 3 Ba and 4 Pu, and corners with 4 Ba and 2 Au (Au–Te–Au 105°). Through its 6 Te, Pu shares edges with 6 Ba, 4 Au and 2 Pu, and corners with 4 Ba and 2 Pu (Pu–Te–Pu 135°).", "The magnetic order is undecided, since the lowest states are too close to rank with confidence.", "The gap depends on the order: in r²SCAN+rVV10 and on the same k-points, another state, with opposed spins and no net moment, has a gap that is 0.12 eV wider.", "The band gap is indirect, from Γ to the zone-boundary point k = (0, 1, 0). Both edges of the gap belong to the majority spin. The least direct gap within one spin lies at a point near k = (0, 0.31, 0). Here k is in the reciprocal axes of the conventional cell.", "Spin–orbit coupling changes the gap by at most a third, and on average narrows the direct gaps by under a third of the least one, so the bands are taken not to be inverted by it."]}, "run_times": {"relaxation_and_ground_state": ["The learned potential PET-OMat, first guess at the structure, which DFT may not use (12 atoms): 10 s on 4 vCPUs (AMD EPYC).", "r²SCAN+rVV10 single point (12 atoms, 24 k-points, spin-polarised): 5.8 min on 4 vCPUs (AMD EPYC).", "r²SCAN+rVV10 single point, 15 runs (spin-polarised): from 31 s (12 atoms, 80 k-points, light settings) to 4.5 min (24 atoms, 40 k-points, light settings) on 16 vCPUs, summing to 26 min.", "r²SCAN+rVV10 single point (24 atoms, 80 k-points, spin-polarised): 11 min on 32 vCPUs (Intel Xeon).", "r²SCAN+rVV10 relaxation (12 atoms, 81 k-points, spin-polarised, 5 steps): 2.5 min on 16 vCPUs (AMD EPYC).", "r²SCAN+rVV10 single point with band energies, 4 runs (12 atoms, spin-polarised): from 97 s (48 k-points, bands at 15 k-points) to 3.5 min (160 k-points, bands at 14 k-points) on 16 vCPUs, summing to 9.8 min.", "r²SCAN+rVV10+SOC single point with band energies, 4 runs (12 atoms, 48 k-points): from 13 min to 36 min (both of those: bands at 15 k-points) on 16 vCPUs, summing to 89 min.", "r²SCAN+rVV10+SOC single point with band energies (12 atoms, 48 k-points, with a search for the band edges over many further k-points): 9.3 min on 32 vCPUs (AMD EPYC).", "Together these used 45 vCPU-hours."]}}